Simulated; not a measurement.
{"formula": "CsRb2TeF", "space_group": "P4/mmm", "property": "electric field gradients and quadrupole couplings", "method": {"name": "r²SCAN+rVV10", "program": "dft", "known_error": "In our tests on 74 crystals, 83 quadrupole couplings of various elements lay typically 10% from the measured ones, and within 25% four times in five, though small ones can be far off."}, "notes": ["The gradients are for atoms at rest. Vzz is the tensor's principal value of largest size. A coupling is the size of eQVzz/h, for the isotope's tabulated quadrupole moment Q (Stone, IAEA, INDC(NDS)-0833, 2021).", "Spin–orbit coupling is left out, which can move the gradients at and beside Te. In our tests it moved some heavy elements' by next to nothing, and Bi's in Bi₂Se₃ by over half.", "The remaining notes are on the crystal's structure and ground state.", "The gap in r²SCAN+rVV10 is typically 20 to 30% too narrow, by our tests.", "With spin–orbit coupling a gap in r²SCAN+rVV10 is usually too narrow, so it needn't be nearer the real one than the gap without."], "values": {"sites": {"Cs": {"Vzz_1e21_V_per_m2": -5.91, "asymmetry": 0.0, "isotope": "133Cs", "quadrupole_coupling_size_MHz": 0.49, "highest_NQR_line_MHz": 0.105}, "Rb": {"Vzz_1e21_V_per_m2": -4.11, "asymmetry": 0.04, "Vzz_axis": "at right angles to c (towards a neighbouring F)", "isotope": "87Rb", "quadrupole_coupling_size_MHz": 13.3, "highest_NQR_line_MHz": 6.63}, "Te": {"Vzz_1e21_V_per_m2": 6.26, "asymmetry": 0.0}, "F": {"Vzz_1e21_V_per_m2": -1.31, "asymmetry": 0.0}}}, "structure": {"cell": {"a": 5.55, "c": 5.658}, "sites": [["Cs", "1a", 0, 0, 0], ["Rb", "2e", 0, 0.5, 0.5], ["Te", "1c", 0.5, 0.5, 0], ["F", "1b", 0, 0, 0.5]], "relaxed_in": "r²SCAN+rVV10", "starting_structure": "a calculated one from the Alexandria database"}, "ground_state": {"method": "r²SCAN+rVV10", "program": "dft", "energy_above_hull_meV_per_atom": 14, "magnetic_order": "none"}, "notes_on_the_results": {"notes": ["Among the atoms of Rb, Vzz lies along 2 different directions."]}, "run_times": {"this_property": ["r²SCAN+rVV10 single point with electric field gradients (5 atoms, 250 k-points): 18 s on 4 vCPUs (Intel Xeon)."]}}